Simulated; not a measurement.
{"formula": "Cu4PtO5", "space_group": "P2/m", "property": "electric field gradients and quadrupole couplings", "method": {"name": "r²SCAN+U (U = 3 eV on Cu)", "program": "dft", "known_error": "In our tests on 74 crystals, none a known magnet or with a U, 83 quadrupole couplings lay typically 10% from the measured ones, but small ones can be far off, and in four salts with nearly degenerate d orbitals Fe's Mössbauer splittings were mostly 1.6 to 3 times too large."}, "notes": ["The gradients are for atoms at rest. Vzz is the tensor's principal value of largest size. A coupling is the size of eQVzz/h, for the isotope's tabulated quadrupole moment Q (Stone, IAEA, INDC(NDS)-0833, 2021). A site's number counts its element's sites in the structure's order.", "Spin–orbit coupling is left out, which can move the gradients at and beside Pt. In our tests it moved some heavy elements' by next to nothing, and Bi's in Bi₂Se₃ by over half.", "The remaining notes are on the crystal's structure and ground state.", "In our tests on ten oxides and oxychlorides of divalent Cu, the gap in r²SCAN with a U missed measured ones by 0.4 eV on average, and was from 1.0 too narrow to 0.4 too wide.", "r²SCAN+U can choose the wrong magnetic order, or give one to a crystal that really has none.", "Where Cu is beyond divalent, the gap and the moments can be false: r²SCAN with a U gave both to LaCuO₃, whose films are paramagnetic metals (Wang et al., arXiv:2504.07369, 2025)."], "caution": "Some of these results are doubtful; see the notes after them.", "structure": {"cell": {"a": 4.232, "b": 5.186, "c": 10.436, "beta": 100.76}, "sites": [["Cu", "1a", 0, 0, 0], ["Cu", "1e", 0.5, 0.5, 0], ["Cu", "2m", 0.1968, 0, 0.3949], ["Cu", "2m", 0.4098, 0, 0.8089], ["Cu", "2n", 0.0696, 0.5, 0.1993], ["Pt", "2n", 0.3091, 0.5, 0.6064], ["O", "2k", 0, 0.245, 0.5], ["O", "4o", 0.2068, 0.2492, 0.9047], ["O", "4o", 0.385, 0.2476, 0.2898]], "relaxed_in": "r²SCAN+U (U = 3 eV on Cu)", "starting_structure": "a calculated one from the Materials Project"}, "values": {"sites": {"Cu1": {"Vzz_1e21_V_per_m2": -3.69, "asymmetry": 0.32, "Vzz_axis": "at 87° to its shortest bond (to O)", "isotope": "63Cu", "quadrupole_coupling_size_MHz": 19.6, "highest_NQR_line_MHz": 9.98}, "Cu2": {"Vzz_1e21_V_per_m2": -4.97, "asymmetry": 0.27, "Vzz_axis": "at 87° to its shortest bond (to O)", "isotope": "63Cu", "quadrupole_coupling_size_MHz": 26.5, "highest_NQR_line_MHz": 13.4}, "Cu3": {"Vzz_1e21_V_per_m2": 1.84, "asymmetry": 0.48, "Vzz_axis": "along b", "isotope": "63Cu", "quadrupole_coupling_size_MHz": 9.78, "highest_NQR_line_MHz": 5.07}, "Cu4": {"Vzz_1e21_V_per_m2": -3.21, "asymmetry": 0.5, "isotope": "63Cu", "quadrupole_coupling_size_MHz": 17.1, "highest_NQR_line_MHz": 8.87}, "Cu5": {"Vzz_1e21_V_per_m2": -10.4, "asymmetry": 0.17, "isotope": "63Cu", "quadrupole_coupling_size_MHz": 55.5, "highest_NQR_line_MHz": 27.9}, "Pt": {"Vzz_1e21_V_per_m2": null}, "O1": {"Vzz_1e21_V_per_m2": 2.94, "asymmetry": 0.94, "isotope": "17O", "quadrupole_coupling_size_MHz": 1.82, "highest_NQR_line_MHz": 0.485}, "O2": {"Vzz_1e21_V_per_m2": 2.4, "asymmetry": 0.06, "isotope": "17O", "quadrupole_coupling_size_MHz": 1.49, "highest_NQR_line_MHz": 0.445}, "O3": {"Vzz_1e21_V_per_m2": 4.38, "asymmetry": 0.33, "isotope": "17O", "quadrupole_coupling_size_MHz": 2.71, "highest_NQR_line_MHz": 0.797}}}, "ground_state": {"method": "r²SCAN+U", "program": "dft", "energy_above_hull_meV_per_atom": 15, "magnetic_order": "ferrimagnetic"}, "notes_on_the_results": {"notes": ["In 10²¹ V/m², Vzz comes out as +6.42 (asymmetry 0.39) at Pt. That isn't given as a value, since it's what is left of large parts that cancel, on which our codes have disagreed.", "By Löwdin's projections, Cu1's d orbitals hold 9.31 electrons, and dxy + dx²−y² − (dxz + dyz)/2 − dz² is −0.55, with z along the axis of Vzz; Cu2's d orbitals hold 9.30 electrons, and dxy + dx²−y² − (dxz + dyz)/2 − dz² is −0.57, with z along the axis of Vzz; Cu5's d orbitals hold 9.30 electrons, and dxy + dx²−y² − (dxz + dyz)/2 − dz² is −0.59, with z along the axis of Vzz. These counts move charge from anions to cations, so they compare only between sites with like neighbours, and to about 0.03 electron. A positive imbalance makes Vzz more positive, but uneven p orbitals, which aren't counted, often outweigh it.", "The gradients are those of the magnetic state, whose order, uneven filling of the orbitals or slight distortion can give a site a gradient or an asymmetry that the structure's symmetry forbids. Where it makes a site's atoms differ, the largest is given. Vzz runs from +1.76 to +1.84 at Cu3, from −3.21 to −3.04 at Cu4, from −10.4 to −9.9 at Cu5 and from −1.48 to +2.40 at O2. An NQR line leaves out the hyperfine field of that order, which would split it.", "Where the asymmetry is near 1, Vzz's sign and axis say little.", "The remaining notes are on the crystal's structure and ground state.", "Its opposed Cu moments are equal, as in an antiferromagnet, and it counts as ferrimagnetic only because no symmetry relates their sites.", "In its magnetic order, a distortion shifts atoms by up to 0.01 Å, which is averaged out in the structure that is given.", "The electrons with a U may settle in several states, and this is the lowest that a search found in this cell."]}, "run_times": {"this_property": ["r²SCAN+U single point with electric field gradients (20 atoms, 192 k-points, spin-polarised): 66 s on 16 vCPUs (AMD EPYC).", "r²SCAN+U single point (20 atoms, 192 k-points, spin-polarised): 93 s on 16 vCPUs (AMD EPYC).", "Together these used 42 vCPU-minutes."]}}